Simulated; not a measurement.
{"series": "Ions by the loss of L from MoL (L neutral), in the gas", "what_changes": "the ligand L", "about": "These values are gathered from the members' own records, and the series may have further members that aren't given here. A pair of members is compared in the methods that have both. The methods disagree on it if two put it in opposite orders, each by more than any stated margin, and it's otherwise too close to tell if one is within that margin. Signs are counted likewise. A percentage is null where the mean size is within the margin. Agreement between methods doesn't show that they're right.", "quantities": [{"quantity": "the threshold at 0 K of dissociative ionisation, in eV", "methods_and_checks": ["A threshold is the least energy that an electron has to bring for the parts at rest, with no barrier or resonance calculated, and a negative one means that the step gives out energy. Single points in PySCF, in a triple-zeta basis with diffuse functions (quadruple zeta for CCSD(T)), on ωB97X-D3(BJ) structures, with a shared spin–orbit shift and, unless the value is vertical, zero-point energy. A member may never have been made. Each ion has the lowest form that any start reached. Other isomers weren't searched for, and may lie lower. The check that follows covers only the members that are marked as within it. On 16 measured thresholds of dissociative ionisation (of halomethanes, three hydrides and three carbonyls), ωB97M-V is off by a mean of 0.25 eV (2.1%), which passes the limit of 3% that was set beforehand, as do its trends."], "members": [{"member": "e⁻ + Mo(C6H6) → Mo⁺ + C6H6 + 2 e⁻ (L = C6H6, benzene)", "note": "CCSD(T) is unsure, since its triples move it by 0.94 eV for this value.", "ωB97M-V": 8.09, "PBE0-D3(BJ)": 8.13, "r²SCAN-D4": 8.17, "B2GP-PLYP-D3(BJ)": 8.52, "CCSD(T)": 8.39}, {"member": "e⁻ + Mo(PhEt) → Mo⁺ + PhEt + 2 e⁻ (L = PhEt, ethylbenzene)", "note": "CCSD(T) is unsure, since its triples move it by 0.93 eV for this value.", "ωB97M-V": 8.14, "PBE0-D3(BJ)": 8.19, "r²SCAN-D4": 8.21, "B2GP-PLYP-D3(BJ)": 8.6, "CCSD(T)": 8.45}, {"member": "e⁻ + Mo(cod) → Mo⁺ + cod + 2 e⁻ (L = cod, 1,5-cyclooctadiene)", "note": "ωB97M-V lies 0.48 eV outside the other functionals' range for this value, so the main value is unsure. In smaller compounds of transition metals where it did so, CCSD(T) usually lay towards the others.", "ωB97M-V": 8.48, "PBE0-D3(BJ)": 8.96, "r²SCAN-D4": 9.26, "B2GP-PLYP-D3(BJ)": 9.0}, {"member": "e⁻ + Mo(C4H6) → Mo⁺ + 1,3-C4H6 + 2 e⁻ (L = C4H6, butadiene)", "note": "The methods disagree on the spin of Mo(C4H6): the quintet is lower in PBE0-D3(BJ) and r²SCAN-D4, by up to 0.14 eV. The relaxed Mo(C4H6) is taken as the triplet in every method. CCSD(T) is unsure, since its triples move it by 0.75 eV for this value.", "ωB97M-V": 8.07, "PBE0-D3(BJ)": 8.37, "r²SCAN-D4": 8.58, "B2GP-PLYP-D3(BJ)": 8.39, "CCSD(T)": 8.25}, {"member": "e⁻ + Mo(C2H4) → Mo⁺ + C2H4 + 2 e⁻ (L = C2H4, ethylene)", "ωB97M-V": 7.62, "PBE0-D3(BJ)": 8.08, "r²SCAN-D4": 8.36, "B2GP-PLYP-D3(BJ)": 7.85, "CCSD(T)": 7.8}, {"member": "e⁻ + Mo(CO) → Mo⁺ + CO + 2 e⁻ (L = CO, carbonyl)", "ωB97M-V": 7.19, "PBE0-D3(BJ)": 7.76, "r²SCAN-D4": 8.12, "B2GP-PLYP-D3(BJ)": 7.41, "CCSD(T)": 7.39}, {"member": "e⁻ + Mo(N2) → Mo⁺ + N2 + 2 e⁻ (L = N2, dinitrogen)", "note": "Mo(N2) has its N2 only loosely held, 4.0 Å from Mo at the nearest, with no true bond.", "ωB97M-V": 6.9, "PBE0-D3(BJ)": 7.21, "r²SCAN-D4": 7.49, "B2GP-PLYP-D3(BJ)": 6.99, "CCSD(T)": 7.09}, {"member": "e⁻ + Mo(CNMe) → Mo⁺ + CNMe + 2 e⁻ (L = CNMe, methyl isocyanide)", "note": "The septet of Mo(CNMe) lies too close to its quintet to be sure of its spin. In the reference determinant of B2GP-PLYP-D3(BJ), Mo(CNMe) is a mixture of spins (⟨S²⟩ is 6.52, against 6.00 for a pure quintet), which makes B2GP-PLYP-D3(BJ) less sure.", "ωB97M-V": 7.39, "PBE0-D3(BJ)": 7.99, "r²SCAN-D4": 8.37, "B2GP-PLYP-D3(BJ)": 7.6, "CCSD(T)": 7.69}, {"member": "e⁻ + Mo(PF3) → Mo⁺ + PF3 + 2 e⁻ (L = PF3, trifluorophosphine)", "note": "The septet of Mo(PF3) lies too close to its quintet to be sure of its spin.", "ωB97M-V": 6.96, "PBE0-D3(BJ)": 7.37, "r²SCAN-D4": 7.66, "B2GP-PLYP-D3(BJ)": 7.24, "CCSD(T)": 7.16}, {"member": "e⁻ + Mo(PH3) → Mo⁺ + PH3 + 2 e⁻ (L = PH3, phosphine)", "note": "One start of Mo(PH3) rearranged or fell apart, and ended 0.1 eV lower in the search's def2-SVP. The values are for the intact form.", "ωB97M-V": 7.04, "PBE0-D3(BJ)": 7.42, "r²SCAN-D4": 7.67, "B2GP-PLYP-D3(BJ)": 7.22, "CCSD(T)": 7.23}, {"member": "e⁻ + Mo(PMe3) → Mo⁺ + PMe3 + 2 e⁻ (L = PMe3, trimethylphosphine)", "note": "The quintet of Mo(PMe3) lies too close to its septet to be sure of its spin.", "ωB97M-V": 7.3, "PBE0-D3(BJ)": 7.7, "r²SCAN-D4": 7.93, "B2GP-PLYP-D3(BJ)": 7.51, "CCSD(T)": 7.51}, {"member": "e⁻ + Mo(NH3) → Mo⁺ + NH3 + 2 e⁻ (L = NH3, ammine)", "note": "The quintet of Mo(NH3) lies too close to its septet to be sure of its spin.", "ωB97M-V": 7.12, "PBE0-D3(BJ)": 7.43, "r²SCAN-D4": 7.7, "B2GP-PLYP-D3(BJ)": 7.23, "CCSD(T)": 7.31}, {"member": "e⁻ + Mo(NCMe) → Mo⁺ + MeCN + 2 e⁻ (L = NCMe, acetonitrile)", "note": "Mo(NCMe) has 1 further Mo–C contact at a bonding distance (2.03 Å).", "ωB97M-V": 7.49, "PBE0-D3(BJ)": 7.92, "r²SCAN-D4": 8.26, "B2GP-PLYP-D3(BJ)": 7.7, "CCSD(T)": 7.69}], "agreement": {"margin": 0.05, "all methods": {"on_each_member's_sign": {"agree": 13, "disagree": 0}, "on_each_pair's_order": {"agree": 62, "disagree": 9, "too_close_to_tell": 7}}, "PBE0-D3(BJ) against ωB97M-V": {"on_each_member's_sign": {"agree": 13, "disagree": 0}, "on_each_pair's_order": {"agree": 70, "disagree": 3, "too_close_to_tell": 5}, "mean_difference": 0.365, "mean_absolute_difference_as_percent_of_the_mean_size": 4.8, "mean_absolute_difference_in_changes_between_members_as_percent_of_their_mean_size": 31.5}, "r²SCAN-D4 against ωB97M-V": {"on_each_member's_sign": {"agree": 13, "disagree": 0}, "on_each_pair's_order": {"agree": 62, "disagree": 8, "too_close_to_tell": 8}, "mean_difference": 0.615, "mean_absolute_difference_as_percent_of_the_mean_size": 8.2, "mean_absolute_difference_in_changes_between_members_as_percent_of_their_mean_size": 50.0}, "B2GP-PLYP-D3(BJ) against ωB97M-V": {"on_each_member's_sign": {"agree": 13, "disagree": 0}, "on_each_pair's_order": {"agree": 73, "disagree": 0, "too_close_to_tell": 5}, "mean_difference": 0.267, "mean_absolute_difference_as_percent_of_the_mean_size": 3.5, "mean_absolute_difference_in_changes_between_members_as_percent_of_their_mean_size": 24.8}, "CCSD(T) against ωB97M-V": {"on_each_member's_sign": {"agree": 12, "disagree": 0}, "on_each_pair's_order": {"agree": 63, "disagree": 0, "too_close_to_tell": 3}, "mean_difference": 0.221, "mean_absolute_difference_as_percent_of_the_mean_size": 3.0, "mean_absolute_difference_in_changes_between_members_as_percent_of_their_mean_size": 9.9}}}, {"quantity": "the threshold at 0 K of dissociative attachment, with the electron on what remains, in eV", "methods_and_checks": ["A threshold is the least energy that an electron has to bring for the parts at rest, with no barrier or resonance calculated, and a negative one means that the step gives out energy. Single points in PySCF, in a triple-zeta basis with diffuse functions (quadruple zeta for CCSD(T)), on ωB97X-D3(BJ) structures, with a shared spin–orbit shift and, unless the value is vertical, zero-point energy. A member may never have been made. Each ion has the lowest form that any start reached. Other isomers weren't searched for, and may lie lower. Thresholds of attachment aren't checked against measurements."], "members": [{"member": "e⁻ + Mo(C6H6) → Mo⁻ + C6H6 (L = C6H6, benzene)", "note": "CCSD(T) is unsure, since its triples move it by 0.66 eV for this value.", "ωB97M-V": 0.56, "PBE0-D3(BJ)": 0.59, "r²SCAN-D4": 0.37, "B2GP-PLYP-D3(BJ)": 0.99, "CCSD(T)": 0.61}, {"member": "e⁻ + Mo(PhEt) → Mo⁻ + PhEt (L = PhEt, ethylbenzene)", "note": "CCSD(T) is unsure, since its triples move it by 0.66 eV for this value.", "ωB97M-V": 0.61, "PBE0-D3(BJ)": 0.64, "r²SCAN-D4": 0.41, "B2GP-PLYP-D3(BJ)": 1.07, "CCSD(T)": 0.67}, {"member": "e⁻ + Mo(cod) → Mo⁻ + cod (L = cod, 1,5-cyclooctadiene)", "note": "ωB97M-V lies 0.47 eV outside the other functionals' range for this value, so the main value is unsure. In smaller compounds of transition metals where it did so, CCSD(T) usually lay towards the others.", "ωB97M-V": 0.94, "PBE0-D3(BJ)": 1.42, "r²SCAN-D4": 1.46, "B2GP-PLYP-D3(BJ)": 1.46}, {"member": "e⁻ + Mo(C4H6) → Mo⁻ + 1,3-C4H6 (L = C4H6, butadiene)", "note": "The methods disagree on the spin of Mo(C4H6): the quintet is lower in PBE0-D3(BJ) and r²SCAN-D4, by up to 0.14 eV. The relaxed Mo(C4H6) is taken as the triplet in every method.", "ωB97M-V": 0.54, "PBE0-D3(BJ)": 0.83, "r²SCAN-D4": 0.78, "B2GP-PLYP-D3(BJ)": 0.85, "CCSD(T)": 0.46}, {"member": "e⁻ + Mo(C2H4) → Mo⁻ + C2H4 (L = C2H4, ethylene)", "ωB97M-V": 0.09, "PBE0-D3(BJ)": 0.53, "r²SCAN-D4": 0.56, "B2GP-PLYP-D3(BJ)": 0.31, "CCSD(T)": 0.02}, {"member": "e⁻ + Mo(CO) → Mo⁻ + CO (L = CO, carbonyl)", "ωB97M-V": -0.34, "PBE0-D3(BJ)": 0.22, "r²SCAN-D4": 0.32, "B2GP-PLYP-D3(BJ)": -0.13, "CCSD(T)": -0.4}, {"member": "e⁻ + Mo(N2) → Mo⁻ + N2 (L = N2, dinitrogen)", "note": "Mo(N2) has its N2 only loosely held, 4.0 Å from Mo at the nearest, with no true bond.", "ωB97M-V": -0.63, "PBE0-D3(BJ)": -0.33, "r²SCAN-D4": -0.31, "B2GP-PLYP-D3(BJ)": -0.55, "CCSD(T)": -0.7}, {"member": "e⁻ + Mo(CNMe) → Mo⁻ + CNMe (L = CNMe, methyl isocyanide)", "note": "The septet of Mo(CNMe) lies too close to its quintet to be sure of its spin. In the reference determinant of B2GP-PLYP-D3(BJ), Mo(CNMe) is a mixture of spins (⟨S²⟩ is 6.52, against 6.00 for a pure quintet), which makes B2GP-PLYP-D3(BJ) less sure.", "ωB97M-V": -0.14, "PBE0-D3(BJ)": 0.45, "r²SCAN-D4": 0.57, "B2GP-PLYP-D3(BJ)": 0.06, "CCSD(T)": -0.1}, {"member": "e⁻ + Mo(PF3) → Mo⁻ + PF3 (L = PF3, trifluorophosphine)", "note": "The septet of Mo(PF3) lies too close to its quintet to be sure of its spin.", "ωB97M-V": -0.57, "PBE0-D3(BJ)": -0.17, "r²SCAN-D4": -0.14, "B2GP-PLYP-D3(BJ)": -0.3, "CCSD(T)": -0.63}, {"member": "e⁻ + Mo(PH3) → Mo⁻ + PH3 (L = PH3, phosphine)", "note": "One start of Mo(PH3) rearranged or fell apart, and ended 0.1 eV lower in the search's def2-SVP. The values are for the intact form.", "ωB97M-V": -0.5, "PBE0-D3(BJ)": -0.12, "r²SCAN-D4": -0.13, "B2GP-PLYP-D3(BJ)": -0.32, "CCSD(T)": -0.56}, {"member": "e⁻ + Mo(PMe3) → Mo⁻ + PMe3 (L = PMe3, trimethylphosphine)", "note": "The quintet of Mo(PMe3) lies too close to its septet to be sure of its spin.", "ωB97M-V": -0.23, "PBE0-D3(BJ)": 0.16, "r²SCAN-D4": 0.13, "B2GP-PLYP-D3(BJ)": -0.03, "CCSD(T)": -0.27}, {"member": "e⁻ + Mo(NH3) → Mo⁻ + NH3 (L = NH3, ammine)", "note": "The quintet of Mo(NH3) lies too close to its septet to be sure of its spin.", "ωB97M-V": -0.42, "PBE0-D3(BJ)": -0.11, "r²SCAN-D4": -0.1, "B2GP-PLYP-D3(BJ)": -0.31, "CCSD(T)": -0.48}, {"member": "e⁻ + Mo(NCMe) → Mo⁻ + MeCN (L = NCMe, acetonitrile)", "note": "Mo(NCMe) has 1 further Mo–C contact at a bonding distance (2.03 Å).", "ωB97M-V": -0.04, "PBE0-D3(BJ)": 0.38, "r²SCAN-D4": 0.46, "B2GP-PLYP-D3(BJ)": 0.16, "CCSD(T)": -0.1}], "agreement": {"margin": 0.05, "all methods": {"on_each_member's_sign": {"agree": 8, "disagree": 4, "too_close_to_tell": 1}, "on_each_pair's_order": {"agree": 62, "disagree": 9, "too_close_to_tell": 7}}, "PBE0-D3(BJ) against ωB97M-V": {"on_each_member's_sign": {"agree": 9, "disagree": 3, "too_close_to_tell": 1}, "on_each_pair's_order": {"agree": 71, "disagree": 3, "too_close_to_tell": 4}, "mean_difference": 0.355, "mean_absolute_difference_as_percent_of_the_mean_size": 82.4, "mean_absolute_difference_in_changes_between_members_as_percent_of_their_mean_size": 31.6}, "r²SCAN-D4 against ωB97M-V": {"on_each_member's_sign": {"agree": 9, "disagree": 3, "too_close_to_tell": 1}, "on_each_pair's_order": {"agree": 62, "disagree": 8, "too_close_to_tell": 8}, "mean_difference": 0.347, "mean_absolute_difference_as_percent_of_the_mean_size": 94.3, "mean_absolute_difference_in_changes_between_members_as_percent_of_their_mean_size": 50.0}, "B2GP-PLYP-D3(BJ) against ωB97M-V": {"on_each_member's_sign": {"agree": 10, "disagree": 1, "too_close_to_tell": 2}, "on_each_pair's_order": {"agree": 73, "disagree": 0, "too_close_to_tell": 5}, "mean_difference": 0.261, "mean_absolute_difference_as_percent_of_the_mean_size": 60.4, "mean_absolute_difference_in_changes_between_members_as_percent_of_their_mean_size": 25.0}, "CCSD(T) against ωB97M-V": {"on_each_member's_sign": {"agree": 10, "disagree": 0, "too_close_to_tell": 2}, "on_each_pair's_order": {"agree": 63, "disagree": 0, "too_close_to_tell": 3}, "mean_difference": -0.0342, "mean_absolute_difference_as_percent_of_the_mean_size": 15.2, "mean_absolute_difference_in_changes_between_members_as_percent_of_their_mean_size": 10.1}}}, {"quantity": "the threshold at 0 K of dissociative attachment, with the electron on what is lost, in eV", "methods_and_checks": ["A threshold is the least energy that an electron has to bring for the parts at rest, with no barrier or resonance calculated, and a negative one means that the step gives out energy. Single points in PySCF, in a triple-zeta basis with diffuse functions (quadruple zeta for CCSD(T)), on ωB97X-D3(BJ) structures, with a shared spin–orbit shift and, unless the value is vertical, zero-point energy. A member may never have been made. Each ion has the lowest form that any start reached. Other isomers weren't searched for, and may lie lower. Thresholds of attachment aren't checked against measurements."], "members": [{"member": "e⁻ + Mo(CNMe) → Mo + CNMe⁻ (as loosely held pieces) (L = CNMe, methyl isocyanide)", "note": "CNMe⁻ has 1 stretched or broken N–C bond (3.40 Å). Without the long bond, its pieces are CN (Hirshfeld charge -0.92) and CH3 (Hirshfeld charge -0.08). So this value isn't comparable with an intact ion's. The septet of Mo(CNMe) lies too close to its quintet to be sure of its spin. In the reference determinant of B2GP-PLYP-D3(BJ), Mo(CNMe) is a mixture of spins (⟨S²⟩ is 6.52, against 6.00 for a pure quintet), which makes B2GP-PLYP-D3(BJ) less sure.", "ωB97M-V": 0.71, "PBE0-D3(BJ)": 1.11, "r²SCAN-D4": 0.99, "B2GP-PLYP-D3(BJ)": 0.8, "CCSD(T)": 0.76}, {"member": "e⁻ + Mo(PF3) → Mo + PF3⁻ (L = PF3, trifluorophosphine)", "note": "The septet of Mo(PF3) lies too close to its quintet to be sure of its spin.", "ωB97M-V": 0.41, "PBE0-D3(BJ)": 0.38, "r²SCAN-D4": 0.35, "B2GP-PLYP-D3(BJ)": 0.61, "CCSD(T)": 0.52}], "agreement": {"margin": 0.05, "all methods": {"on_each_member's_sign": {"agree": 2, "disagree": 0}, "on_each_pair's_order": {"agree": 1, "disagree": 0}}, "PBE0-D3(BJ) against ωB97M-V": {"on_each_member's_sign": {"agree": 2, "disagree": 0}, "on_each_pair's_order": {"agree": 1, "disagree": 0}, "mean_difference": 0.185, "mean_absolute_difference_as_percent_of_the_mean_size": 38.4, "mean_absolute_difference_in_changes_between_members_as_percent_of_their_mean_size": 143.3}, "r²SCAN-D4 against ωB97M-V": {"on_each_member's_sign": {"agree": 2, "disagree": 0}, "on_each_pair's_order": {"agree": 1, "disagree": 0}, "mean_difference": 0.11, "mean_absolute_difference_as_percent_of_the_mean_size": 30.4, "mean_absolute_difference_in_changes_between_members_as_percent_of_their_mean_size": 113.3}, "B2GP-PLYP-D3(BJ) against ωB97M-V": {"on_each_member's_sign": {"agree": 2, "disagree": 0}, "on_each_pair's_order": {"agree": 1, "disagree": 0}, "mean_difference": 0.145, "mean_absolute_difference_as_percent_of_the_mean_size": 25.9, "mean_absolute_difference_in_changes_between_members_as_percent_of_their_mean_size": 36.7}, "CCSD(T) against ωB97M-V": {"on_each_member's_sign": {"agree": 2, "disagree": 0}, "on_each_pair's_order": {"agree": 1, "disagree": 0}, "mean_difference": 0.08, "mean_absolute_difference_as_percent_of_the_mean_size": 14.3, "mean_absolute_difference_in_changes_between_members_as_percent_of_their_mean_size": 20.0}}}]}